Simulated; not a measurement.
{"property": "capture of carriers at a defect's level", "host": "α-quartz SiO₂", "formula": "SiO2", "space_group": "P3_221", "defect": "Mg on a site of Si next to S on a site of O", "symbol": "Mg_Si–S_O", "level": "(-1/-2)", "series": ["Capture at the levels of Mg_Si–S_O in α-quartz SiO₂", "Capture at the (-1/-2) level of Mg_Si in α-quartz SiO₂, alone and with a neighbouring defect", "Capture at the (-1/-2) level of S_O in α-quartz SiO₂, alone and with a neighbouring defect"], "method": "Every value is calculated by DFT, and not measured, in our plane-wave PAW DFT code. Each is under its method's name: the screened hybrid HSE06; DD-r²SCAN, which is r²SCAN with a share of 1/ε∞ = 0.417 of unscreened exact exchange; the middle-range hybrid HISS; or plain r²SCAN, whose gap is too narrow. The cell has 144 sites, on r²SCAN's lattice, with one mean-value k-point and smooth cutoffs centred on 510 eV (HSE06 and HISS) and 540 eV (DD-r²SCAN and r²SCAN). Each charge's start came from a search of many sites, shapes and spins in r²SCAN and HSE06, on an earlier build. HSE06 relaxed those starts. To find two states that a downhill path joins, one charge's structure is then given the other charge and relaxed. Each method relaxed both states at those spins, and followed each along the line through the minima, with closed shells kept unpolarised. Lower electronic states were searched for at both minima's structures, and not at the other points. The points take a looser SCF tolerance than the default, which moved a test's energy by under 0.2 meV. Where the carrier leaves its orbital on the defect, the difference of the two curves is extended as a straight line. Levels have Kumagai and Oba's correction (Phys. Rev. B 89, 195205), and count from that method's own band edges. The ions beyond the cell are added, as a second vibration that a point charge displaces, to the relaxation energies, Huang–Rhys factors, light, barriers and cross-sections. Cross-sections follow Alkauskas, Yan and Van de Walle (Phys. Rev. B 90, 075202), on each method's anharmonic curves. All take HSE06's electron–phonon coupling with the bands within 26 meV of the edge, uncorrected for the cell's charge, and a point charge's Sommerfeld factor at HSE06's harmonic mean mass. That analysis is by our own code. There is no spin–orbit coupling, dispersion term, vibrational entropy or narrowing of the gap by vibrations.", "lab_check": {"result": "This kind missed most of the marks that were set before it was compared with measurements. Only its levels passed. The figures are HSE06's, mostly for Si, Ge and GaN, and no gate oxide or silicon nitride was checked.", "levels": "Passed in HSE06 and DD-r²SCAN, and missed in the other two. 55 of 57 were found, and missed by 0.13 eV on average (10% of the gap), and by up to 0.67. DD-r²SCAN's missed by 0.13, HISS's by 0.18 and r²SCAN's by 0.28. Differences within a host missed by 0.14 eV, which is 90% of their mean size, though those over 0.2 eV had the right sign in 93% of pairs. The only three in oxides (Ga₂O₃ and ZnO) were all about 0.4 eV too shallow (34 to 71% of their depth). HSE06's gaps of GaN and AlN are 8% too narrow, and the other hybrids' 5 to 16% too wide. Oxides' gaps may be further off.", "relaxation_energies": "Missed. 20 were too large by 0.17 eV on average (53% of the measured mean), as an offset and not a factor, and the other hybrids' were larger still. In GaN about 0.07 eV of that comes from how the measured ones are defined. Changes within a host were good to 28%, and those over 0.1 eV had the right sign in 96% of pairs. Ten phonon energies were 37% too low, largely as they leave out the ions beyond the cell.", "light": "Missed. All 16 energies were too low, by 0.45 eV on average (17%; DD-r²SCAN's missed by 12% and HISS's by 11%) and by up to 1.3 in ZnO, though changes over 0.2 eV within a host all had the right sign. Ten widths in GaN were within 11% on average, but their order was unreliable.", "cross_sections": "Missed badly. 30 of 44 got a value. The 16 that release under three times their relaxation energy were off by a median factor of 10, and by up to 10⁵. The other 14 were off by a median factor of about 6,000, and by up to 10¹⁰ or more, nearly all too low, as were all 7 at attractive centres.", "barriers": "Missed. The cross-sections' own had a value for only 11, which missed by 0.02 eV on average, or as much as their size. Of the 16 classical barriers on the curves, 8 were under 0.1 eV, and the rest were 0.12 to 2.3 eV. So a high barrier or a small cross-section here doesn't show that the real capture is slow."}, "known_error": "A random sample, of 69 levels of 25 defects, was repeated in HSE06 in a cell about twice as large, at one k-point. In gaps over 2 eV the levels moved by 0.3% of the gap on average, the relaxation energies by 1.5% of their mean and the barriers by 5% of theirs. In narrower gaps those were 1.3%, 7% and 27%, the last mostly in a few cases. Cross-sections typically moved under twofold, but at worst by over 10⁵ (in Ge). By the later, fuller set of those repeats, about one in nine distances between the minima, and one in seven Huang–Rhys factors, moved by 10% or more. Searching 26 crossings in all coordinates changed their barriers by about 20% of their mean, and lowered 5 by over 0.1 eV. In a small cell, VASP's HSE06 repeated 172 sums of the two relaxation energies to 0.3% of their mean in the wider gaps, and to 0.5% in the narrower. In one more it ended in another electronic state, and was 55% higher. A barrier that rests on an extended curve is rough. Searching 61 defects again, with three times the random moves, found a lower state at 7 of their 183 stable charges (4%).", "definitions": "Q is the mass-weighted distance along the straight line from the higher charge's minimum (x = 0) to the lower's (x = 1). A charge's relaxation energy is its energy at the other's structure above its own minimum. Its phonon energy is from the cell's curvature along Q about that minimum, and its Huang–Rhys factor counts the phonons in its relaxation. A barrier on the curves is the least classical energy at which the two states meet, with the carrier at its band's edge. Tunnelling or a crossing off the line can make a real activation energy far lower, and a repulsive centre's field adds to it. Marcus's is (released − λ)²/4λ, for the mean relaxation energy λ, where the two are within twofold. A capture is inverted if it releases more than the final charge's relaxation energy. Light's energies are vertical ones, between the level and that band's edge. They're given where they lie in the gap and both charges keep the carrier on the defect, and don't show that it glows. A width is at half height, for a Gaussian. It takes one vibration along the line for all those in the cell, and so is narrower than they would give wherever soft and stiff ones both take part. A cross-section is for direct capture by many phonons alone, into one final structure, and is the coefficient over √(3kT/m), with the density-of-states mass. It leaves out capture through excited or hydrogen-like states, other vibrations, Auger capture and light, so a real one can be far larger. The carrier is taken to be in its band, though many oxides trap holes by themselves. A host's atom between the sites, with an empty site beside it, has sometimes just swung aside by about 1 Å, with its bonds whole. A small v is a vacancy.", "notes_with_values_in_HSE06_unless_they_name_another_method": ["Some of these results are doubtful; see the notes after them."], "band_gap_eV": {"HSE06": 7.82, "DD-r²SCAN": 10.58, "HISS": 8.97, "r²SCAN": 6.61}, "level_above_valence_band_eV": {"HSE06": 4.42, "DD-r²SCAN": 6.16, "HISS": 5.15, "r²SCAN": 3.6}, "distance_between_the_minima_u½Å": {"HSE06": 4.14, "DD-r²SCAN": 3.98, "HISS": 4.03, "r²SCAN": 4.09}, "longest_move_of_an_atom_Å": {"HSE06": 0.43, "DD-r²SCAN": 0.44, "HISS": 0.45, "r²SCAN": 0.41}, "part_of_each_relaxation_energy_from_ions_beyond_the_cell_eV": 0.33, "states": [{"charge": -1, "net_spin_μB": 1, "structure_in_HSE06": "One Mg lies 0.89 Å from a 4-fold site of Si, with 3 O at 1.83 to 1.89 Å and 1 S at 2.54 Å. One S lies 0.54 Å from a 2-fold site of O, with 1 Si at 2.08 Å, 1 Mg at 2.54 Å and 1 O at 2.67 Å. Those two atoms are 2.54 Å apart.", "relaxation_energy_eV": {"HSE06": 1.17, "DD-r²SCAN": 1.21, "HISS": 1.22, "r²SCAN": 1.08}, "phonon_energy_meV": {"HSE06": 22, "DD-r²SCAN": 22, "HISS": 22, "r²SCAN": 22}, "Huang_Rhys_factor": {"HSE06": 41.0, "DD-r²SCAN": 42.0, "HISS": 43.0, "r²SCAN": 37.0}}, {"charge": -2, "net_spin_μB": 0, "structure_in_HSE06": "One Mg lies 0.46 Å from a 4-fold site of Si, with 3 O at 1.86 to 1.89 Å and 1 S at 2.37 Å. One S lies 0.63 Å from a 2-fold site of O, with 1 Si at 1.99 Å and 1 Mg at 2.37 Å. Those two atoms are 2.37 Å apart.", "relaxation_energy_eV": {"HSE06": 1.38, "DD-r²SCAN": 1.36, "HISS": 1.38, "r²SCAN": 1.33}, "phonon_energy_meV": {"HSE06": 23, "DD-r²SCAN": 25, "HISS": 25, "r²SCAN": 23}, "Huang_Rhys_factor": {"HSE06": 47.0, "DD-r²SCAN": 44.0, "HISS": 45.0, "r²SCAN": 46.0}}], "electron_capture": {"reaction": "Mg_Si–S_O(-1) + e⁻ → Mg_Si–S_O(-2)", "centre": "repulsive", "energy_released_eV": {"HSE06": 3.4, "DD-r²SCAN": 4.42, "HISS": 3.83, "r²SCAN": 3.01}, "Marcus's_barrier_eV": {"HSE06": 0.89, "DD-r²SCAN": 1.91, "HISS": 1.23, "r²SCAN": 0.67}, "emitted_light_eV": {"HSE06": 2.02, "DD-r²SCAN": 3.07, "HISS": 2.44, "r²SCAN": 1.68}, "its_width_at_0_K_eV": {"HSE06": 0.61, "DD-r²SCAN": 0.6, "HISS": 0.6, "r²SCAN": 0.6}, "absorbed_light_that_frees_the_carrier_eV": {"HSE06": 4.57, "DD-r²SCAN": 5.64, "HISS": 5.04, "r²SCAN": 4.08}, "doubts_on_the_cross_section": "A point charge overstates the repulsion of so heavy or weakly screened a carrier.", "direct_multiphonon_cross_section_at_300_K_cm²": {"HSE06": "under 1e-24", "DD-r²SCAN": "under 1e-24", "HISS": "under 1e-24", "r²SCAN": 4.1e-24}, "in_HSE06": {"coupling_eV_per_u½Å": 0.012, "coupling_taken_at": "Mg_Si–S_O(-2)", "Sommerfeld_factor_at_300_K": 3.5e-05}}, "hole_capture": {"reaction": "Mg_Si–S_O(-2) + h⁺ → Mg_Si–S_O(-1)", "centre": "attractive", "energy_released_eV": {"HSE06": 4.42, "DD-r²SCAN": 6.16, "HISS": 5.15, "r²SCAN": 3.6}, "barrier_rests_on_an_extended_curve_in": "HSE06, DD-r²SCAN and HISS", "barrier_on_the_curves_eV": {"HSE06": "over 2.5", "DD-r²SCAN": "over 2.5", "HISS": "over 2.5", "r²SCAN": "not found, as too few points count"}, "Marcus's_barrier_eV": {"HSE06": 1.94, "DD-r²SCAN": "over 2.5", "HISS": "over 2.5", "r²SCAN": 1.19}, "emitted_light_eV": {"HSE06": 3.25, "DD-r²SCAN": 4.94, "HISS": 3.93, "r²SCAN": 2.52}, "its_width_at_0_K_eV": {"HSE06": 0.55, "DD-r²SCAN": 0.57, "HISS": 0.57, "r²SCAN": 0.54}, "absorbed_light_that_frees_the_carrier_eV": {"HSE06": 5.8, "DD-r²SCAN": 7.52, "HISS": 6.53, "r²SCAN": 4.93}, "doubts_on_the_cross_section": "In HSE06 the capture releases over three times its relaxation energy, where one vibration gives far too little, and other routes usually take over. An attractive centre often captures much faster through its hydrogen-like states.", "direct_multiphonon_cross_section_at_300_K_cm²": {"HSE06": "under 1e-24", "DD-r²SCAN": "under 1e-24", "HISS": "under 1e-24"}, "in_HSE06": {"coupling_eV_per_u½Å": 0.007, "coupling_taken_at": "Mg_Si–S_O(-1)", "Sommerfeld_factor_at_300_K": 130.0}}, "agreement_between_methods": {"the_level_lies": {"in the gap's upper half": "HSE06, DD-r²SCAN, HISS and r²SCAN"}, "the_lower_barrier_on_the_curves_is": {"the electron's": "HSE06, DD-r²SCAN and HISS"}, "the_electron's_capture_is": {"inverted": "HSE06, DD-r²SCAN, HISS and r²SCAN"}, "the_hole's_capture_is": {"inverted": "HSE06, DD-r²SCAN, HISS and r²SCAN"}, "range_of_λ_among_the_hybrids_as_percent_of_its_mean": 2}, "atoms_in_HSE06": {"orbital_that_takes_the_carrier": "By Löwdin's projections at x = 0.5 and one k-point, which can make like atoms differ, it has 78% on S1 (mostly p) and 8% on O3 (mostly p), and 0% on the half of the atoms that is furthest from the defect.", "bonds_and_near_distances_that_change_most_Å_from_-1_to_-2": ["Mg1–S1 2.542 → 2.373", "Si1–S1 2.085 → 1.993", "O1–Mg1 1.831 → 1.869", "Si1–O4 1.612 → 1.641", "O5–Si1 1.608 → 1.636", "O2–Mg1 1.837 → 1.863"], "columns": "atom | place at x = 0, in Å from the defect's middle | move to x = 1, in Å | moments at x = 0 and 1, in μB | Bader charges likewise", "nearest_atoms": ["Mg1 | -0.97 0.20 -0.80 | 0.33 -0.15 0.23 | 0.01 0.00 | 1.75 1.74", "S1 | 0.97 -0.20 0.80 | 0.06 -0.01 0.30 | 0.73 0.00 | -0.80 -1.48", "O1 | -1.66 1.46 0.34 | 0.10 0.01 -0.10 | 0.00 0.00 | -1.66 -1.66", "O2 | -1.68 -1.48 -1.03 | 0.05 0.01 0.05 | 0.00 0.00 | -1.66 -1.66", "O3 | 0.64 0.52 -1.75 | -0.12 0.02 -0.22 | 0.11 0.00 | -1.58 -1.66", "Si1 | 1.31 -2.15 1.45 | -0.01 0.00 0.05 | 0.05 0.00 | 3.23 3.21", "O4 | 0.25 -2.55 2.59 | 0.02 -0.20 0.03 | 0.02 0.00 | -1.67 -1.68", "O5 | 1.25 -3.21 0.24 | -0.03 0.00 0.02 | 0.01 0.00 | -1.67 -1.68"]}, "curves_in_HSE06": {"columns": "x | Q in u½Å | the cell's energy in eV above its own minimum, of Mg_Si–S_O(-1) | of Mg_Si–S_O(-2). Brackets mark a point that the curve leaves out, as one charge's electrons are changing their state there or before it, and a dash one that wasn't obtained.", "points": ["-1.36 | -5.63 | 2.634 | (6.880)", "-1.05 | -4.33 | 1.432 | 4.964", "-0.73 | -3.01 | 0.634 | 3.362", "-0.39 | -1.63 | 0.170 | 2.097", "0.00 | 0.00 | 0.000 | 1.050", "0.25 | 1.04 | 0.057 | 0.591", "0.50 | 2.07 | 0.218 | 0.266", "0.75 | 3.11 | 0.476 | 0.068", "1.00 | 4.14 | 0.833 | 0.000", "1.36 | 5.63 | 1.538 | 0.154", "1.70 | 7.06 | 2.418 | 0.614", "2.05 | 8.49 | (3.467) | 1.404", "2.42 | 10.01 | – | 2.594"]}, "host_crystal": {"primitive_cell_Å": ["4.9192 0.0000 0.0000", "-2.4596 4.2602 0.0000", "0.0000 0.0000 5.4160"], "supercell_matrix": [[-2, 1, 0], [-2, -3, 0], [2, 1, 2]], "nearest_image_Å": 13, "means_over_directions_in_r²SCAN": {"optical_permittivity": 2.4, "static_permittivity": 4.5, "mean_longitudinal_optical_phonon_meV": 124}, "masses_of_one_band_and_valley_in_HSE06": {"electron": {"density_of_states": 0.49, "harmonic_mean": 0.49}, "hole": {"density_of_states": 4.2, "harmonic_mean": 3.0}}}, "notes_on_the_results": {"notes_with_values_in_HSE06_unless_they_name_another_method": ["A level that involves a strongly relaxed state can depend on the cell. "]}, "run_times": ["HSE06 relaxation and search for lower electronic states in our DFT code, 3 runs (144 atoms): 18 to 23 s each on one H100.", "HSE06 in our DFT code: both charges' relaxations, the points of both curves, and the searches for lower electronic states (144 atoms): 140 s on one H100.", "HSE06 relaxation of the perfect supercell, and band edges in the primitive cell, in our DFT code (144 atoms): 15 s on one H200.", "HSE06 electron–phonon couplings with the band edges in our DFT code (144 atoms): 117 s on one H100.", "DD-r²SCAN in our DFT code: both charges' relaxations, the points of both curves, and the searches for lower electronic states (144 atoms): 232 s on one H100.", "DD-r²SCAN relaxation of the perfect supercell, and band edges in the primitive cell, in our DFT code (144 atoms): 14 s on one H200.", "HISS in our DFT code: both charges' relaxations, the points of both curves, and the searches for lower electronic states (144 atoms): 277 s on one H100.", "HISS relaxation of the perfect supercell, and band edges in the primitive cell, in our DFT code (144 atoms): 24 s on one H200.", "r²SCAN in our DFT code: both charges' relaxations, the points of both curves, and the searches for lower electronic states (144 atoms): 619 s on 32 vCPUs (AMD EPYC 9755).", "r²SCAN relaxation of the perfect supercell, and band edges in the primitive cell, in our DFT code (144 atoms): 10 s on 32 vCPUs (AMD EPYC)."]}